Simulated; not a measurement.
{"material": "amorphous Ta₀.₆Sm₀.₄O₂.₁ on GaN", "family": "amorphous insulators on GaN and silicon carbide", "design": {"channel": "GaN", "host": "Ta", "guest": "Sm", "share": 0.4, "nitrogen": 0}, "what": "one cell of amorphous Ta₀.₆Sm₀.₄O₂.₁", "formula": "Sm12Ta18O63", "method": "Quenched from the melt with the learned potential PET-MAD, which also gave the vibrations, and relaxed with its cell in r²SCAN (our DFT code). The gap with vibrations is from one snapshot, so its difference from the gap at rest is noisy. A gap is at Γ. It passes over one filled level for every 20 anions, and up to as many empty ones that are spread over fewer than ten atoms. The optical permittivity is from r²SCAN in VASP.", "check_against_measurements": {"summary": "Barriers for holes were compared with 18 photoemission values from three groups, mostly of simple oxides on GaN. A change of insulator within one group's values was 0.63 eV off, against 1.03 eV for predicting no change, but among the metal oxides alone it was hardly better than predicting no change. Barriers for electrons failed the same check (1.6 eV off, no better than no change), and oxynitrides, the interface's own dipole and the other properties are unchecked.", "properties": {"barrier for holes": {"bar": "missed, with an error in a change of 0.63 eV, where 0.5 was allowed and predicting no change gives 1.03", "least_change_taken_as_resolved": "0.65 eV"}}, "failed": {"barrier for electrons": "an error in a change of 1.63 eV, against a bar of 0.50 and 1.60 for predicting no change"}}, "known_limit": "Against 12 measured cases on GaN and SiC, ten of this method's conduction edges were within about 0.8 eV, as often high as low. MgO's was about 3 eV too low, and that of an oxide of Al and Ti 1.5 eV too high. So a change in the barrier for electrons between insulators was no better than predicting none. Where our DFT code holds a lanthanide's 4f shell in the core, it uses pslibrary's PAW files with an added f projector. That projector was set by agreement with VASP, so a repeat in VASP isn't wholly independent.", "caveats": ["The learned potential treated Sm as Y. DFT has Sm with its 4f shell in the core, so the edges leave out any 4f levels.", "By our own rule, a cell is partly crystallised if its cations' strongest Bragg peak is over half a perfect crystal's. Glassy ones have 0.15 to 0.4 of it, and some lie between.", "The hybrid's gaps of these glasses can miss those of real films by about 2 eV either way. Silica's is 9.9 eV against a measured 8.9 (Afanas'ev and Stesmans, 2000), and MgO's barriers on GaN are 2.3 eV for holes and 0.1 for electrons, against a measured 1.2 and 2.8 (Supardan and colleagues, 2019)."], "quench_ps": 13.8, "partly_crystallised": false, "density_g_cm3": 7.71, "optical_permittivity_zz": 4.131, "gap_ev": {"r2scan": 4.071, "hse06": 5.145, "dielectric_dependent_pbe0": 5.84, "dielectric_dependent_pbe0_with_vibrations": 5.543}, "cations": {"Sm": {"anions_around": 7.25, "median_bond_angstrom": 2.433}, "Ta": {"anions_around": 5.611, "median_bond_angstrom": 1.956}}, "largest_force_left_ev_angstrom": 0.032, "structure_from_learned_potential": {"lattice_angstrom": [[10.82, 0.0, 0.0], [0.0, 10.82, 0.0], [0.0, 0.0, 10.82]], "sites_fractional": [["O", 0.5537, 0.5429, 0.2705], ["O", 0.706, 0.1988, 0.1152], ["O", 0.3603, 0.8368, 0.2872], ["Ta", 0.4655, 0.6961, 0.2436], ["Ta", 0.1715, 0.0126, 0.664], ["Ta", 0.5499, 0.9602, 0.5688], ["O", 0.1146, 0.1264, 0.7962], ["O", 0.1497, 0.8647, 0.0319], ["Sm", 0.5712, 0.285, 0.7559], ["O", 0.3003, 0.9671, 0.7579], ["O", 0.7311, 0.9839, 0.2356], ["Ta", 0.9889, 0.7275, 0.7801], ["Sm", 0.9366, 0.5805, 0.2122], ["Sm", 0.3965, 0.2181, 0.4752], ["O", 0.1568, 0.6931, 0.3435], ["O", 0.0479, 0.0413, 0.1878], ["O", 0.5093, 0.2633, 0.2775], ["Ta", 0.2747, 0.7848, 0.4392], ["O", 0.8797, 0.6275, 0.8783], ["O", 0.5237, 0.055, 0.4104], ["Sm", 0.4488, 0.9751, 0.9022], ["O", 0.7717, 0.4353, 0.7361], ["O", 0.7317, 0.4479, 0.4479], ["O", 0.6412, 0.8418, 0.4448], ["O", 0.5475, 0.8633, 0.7332], ["O", 0.4187, 0.5912, 0.7173], ["O", 0.2291, 0.1336, 0.5504], ["Sm", 0.9607, 0.2482, 0.1286], ["O", 0.6242, 0.7681, 0.1921], ["O", 0.5053, 0.3488, 0.5723], ["O", 0.8644, 0.763, 0.6469], ["O", 0.2729, 0.1698, 0.2885], ["O", 0.0221, 0.5833, 0.6847], ["O", 0.2591, 0.5302, 0.9445], ["O", 0.127, 0.6315, 0.1073], ["Ta", 0.5541, 0.6874, 0.738], ["Sm", 0.85, 0.5585, 0.5683], ["Sm", 0.7481, 0.7564, 0.0042], ["O", 0.8276, 0.3843, 0.2321], ["O", 0.0372, 0.8925, 0.7029], ["O", 0.9845, 0.0837, 0.5858], ["Ta", 0.847, 0.3199, 0.4012], ["O", 0.256, 0.4614, 0.2919], ["Ta", 0.9911, 0.9257, 0.0695], ["Ta", 0.8889, 0.9344, 0.5831], ["O", 0.6479, 0.6327, 0.6068], ["O", 0.3945, 0.7903, 0.9578], ["O", 0.1608, 0.7126, 0.8316], ["O", 0.3944, 0.3644, 0.101], ["O", 0.5549, 0.15, 0.9089], ["O", 0.3139, 0.1133, 0.9875], ["Ta", 0.7191, 0.1076, 0.9571], ["Sm", 0.5457, 0.5121, 0.4759], ["O", 0.0542, 0.4272, 0.1526], ["O", 0.4044, 0.871, 0.5401], ["O", 0.8951, 0.9117, 0.4137], ["O", 0.4877, 0.0675, 0.1465], ["O", 0.2313, 0.4123, 0.5432], ["O", 0.9978, 0.5012, 0.4075], ["O", 0.9897, 0.2352, 0.3331], ["O", 0.3587, 0.3039, 0.7986], ["Sm", 0.6234, 0.4022, 0.1473], ["O", 0.7332, 0.1911, 0.3857], ["O", 0.8223, 0.6712, 0.363], ["Sm", 0.1025, 0.0822, 0.3798], ["O", 0.732, 0.9898, 0.6138], ["O", 0.63, 0.3921, 0.9398], ["O", 0.6379, 0.6405, 0.8778], ["O", 0.1632, 0.9134, 0.4953], ["O", 0.2249, 0.6525, 0.5565], ["O", 0.1864, 0.286, 0.052], ["Ta", 0.2207, 0.4677, 0.1144], ["O", 0.9011, 0.0729, 0.0052], ["Ta", 0.1685, 0.5268, 0.4294], ["O", 0.9252, 0.8453, 0.9175], ["Ta", 0.2237, 0.2432, 0.8784], ["O", 0.1124, 0.361, 0.8118], ["O", 0.9154, 0.3395, 0.5627], ["O", 0.668, 0.9425, 0.9576], ["O", 0.8924, 0.8058, 0.1591], ["Ta", 0.7826, 0.4717, 0.9073], ["Ta", 0.7538, 0.8231, 0.32], ["Ta", 0.2433, 0.7135, 0.9912], ["Sm", 0.226, 0.5183, 0.7279], ["O", 0.8921, 0.3448, 0.9475], ["Sm", 0.9421, 0.2605, 0.7391], ["O", 0.4998, 0.1075, 0.6435], ["O", 0.7691, 0.5581, 0.0762], ["O", 0.7657, 0.1737, 0.8022], ["O", 0.3577, 0.6265, 0.1293], ["Ta", 0.3635, 0.197, 0.1439], ["O", 0.4136, 0.6552, 0.4117], ["Ta", 0.6179, 0.1115, 0.269]]}, "structure_after_r2scan": {"lattice_angstrom": [[10.693, 0.09, 0.159], [0.09, 11.207, -0.033], [0.159, -0.033, 10.911]], "sites_fractional": [["O", 0.5489, 0.549, 0.2732], ["O", 0.7111, 0.1904, 0.1148], ["O", 0.3793, 0.8445, 0.3056], ["Ta", 0.4741, 0.7031, 0.2489], ["Ta", 0.1648, 0.0179, 0.6689], ["Ta", 0.5519, 0.9566, 0.579], ["O", 0.102, 0.1246, 0.8037], ["O", 0.167, 0.8503, 0.0296], ["Sm", 0.578, 0.2811, 0.7634], ["O", 0.2984, 0.9825, 0.7603], ["O", 0.7346, 0.986, 0.2447], ["Ta", 0.9896, 0.7258, 0.7758], ["Sm", 0.9358, 0.5761, 0.2145], ["Sm", 0.3964, 0.2248, 0.4855], ["O", 0.1657, 0.7127, 0.3408], ["O", 0.0557, 0.0313, 0.1819], ["O", 0.4998, 0.253, 0.2697], ["Ta", 0.2785, 0.7954, 0.4485], ["O", 0.8693, 0.6295, 0.8647], ["O", 0.5177, 0.0477, 0.4127], ["Sm", 0.4418, 0.9695, 0.911], ["O", 0.7711, 0.4284, 0.7366], ["O", 0.7233, 0.4556, 0.4449], ["O", 0.6512, 0.8508, 0.452], ["O", 0.5555, 0.8681, 0.7365], ["O", 0.4262, 0.5803, 0.7019], ["O", 0.219, 0.1402, 0.5599], ["Sm", 0.9517, 0.2425, 0.1209], ["O", 0.6375, 0.7701, 0.2057], ["O", 0.5217, 0.3413, 0.578], ["O", 0.8724, 0.7665, 0.642], ["O", 0.2581, 0.1732, 0.2815], ["O", 0.0215, 0.5808, 0.6862], ["O", 0.2727, 0.5261, 0.9431], ["O", 0.1275, 0.6166, 0.0963], ["Ta", 0.5364, 0.6947, 0.7554], ["Sm", 0.8485, 0.5633, 0.5658], ["Sm", 0.7509, 0.755, 0.0054], ["O", 0.8182, 0.3836, 0.2335], ["O", 0.037, 0.8937, 0.7088], ["O", 0.9802, 0.0809, 0.5932], ["Ta", 0.8245, 0.3175, 0.3991], ["O", 0.2648, 0.4875, 0.2653], ["Ta", 0.0022, 0.9178, 0.0696], ["Ta", 0.8915, 0.9329, 0.5881], ["O", 0.6439, 0.6466, 0.6224], ["O", 0.3973, 0.7616, 0.8904], ["O", 0.159, 0.7021, 0.8301], ["O", 0.3771, 0.3511, 0.0966], ["O", 0.5525, 0.1411, 0.9177], ["O", 0.3044, 0.119, 0.9948], ["Ta", 0.7172, 0.0955, 0.9643], ["Sm", 0.5268, 0.5213, 0.5034], ["O", 0.0532, 0.4148, 0.1728], ["O", 0.4105, 0.8604, 0.5525], ["O", 0.9045, 0.917, 0.417], ["O", 0.4869, 0.0585, 0.1507], ["O", 0.2762, 0.4353, 0.5162], ["O", 0.0225, 0.5179, 0.4106], ["O", 0.9629, 0.2226, 0.327], ["O", 0.3625, 0.2921, 0.7965], ["Sm", 0.6154, 0.401, 0.1524], ["O", 0.7077, 0.1969, 0.392], ["O", 0.8277, 0.6787, 0.3699], ["Sm", 0.0899, 0.0804, 0.3814], ["O", 0.7335, 0.991, 0.6212], ["O", 0.6273, 0.3965, 0.9434], ["O", 0.63, 0.638, 0.8818], ["O", 0.1666, 0.9224, 0.5043], ["O", 0.2188, 0.6662, 0.5583], ["O", 0.1586, 0.2977, 0.0235], ["Ta", 0.21, 0.4551, 0.1045], ["O", 0.8998, 0.0508, 0.0067], ["Ta", 0.1912, 0.552, 0.4155], ["O", 0.9382, 0.8304, 0.9231], ["Ta", 0.2197, 0.2367, 0.8699], ["O", 0.1198, 0.3519, 0.7874], ["O", 0.9101, 0.3395, 0.5463], ["O", 0.6615, 0.9363, 0.9636], ["O", 0.9009, 0.8098, 0.165], ["Ta", 0.7783, 0.4767, 0.9053], ["Ta", 0.7663, 0.8286, 0.3261], ["Ta", 0.2535, 0.7004, 0.9808], ["Sm", 0.2269, 0.5156, 0.7198], ["O", 0.8933, 0.3575, 0.9438], ["Sm", 0.9374, 0.266, 0.7312], ["O", 0.4997, 0.1036, 0.6426], ["O", 0.7709, 0.557, 0.0741], ["O", 0.7711, 0.1678, 0.8172], ["O", 0.382, 0.6779, 0.1117], ["Ta", 0.3646, 0.1895, 0.1475], ["O", 0.395, 0.6508, 0.4062], ["Ta", 0.6107, 0.1021, 0.2754]]}, "run_times": ["r²SCAN and HSE06 on the channel's crystal in our DFT code (4 atoms): 11 s on 16 vCPUs (Intel Xeon).", "melt, quench and vibrations of the glass with PET-MAD, 6 runs (93 atoms): 1,441 to 2,507 s each on 4 vCPUs (AMD EPYC).", "r²SCAN relaxation of the glass in our DFT code, 6 runs (93 atoms): 214 to 911 s each on 16 vCPUs (Intel Xeon).", "levels of the glass in our DFT code, once with HSE06 and twice with dielectric-dependent PBE0, 6 runs (93 atoms): 222 to 548 s each on 16 vCPUs (AMD EPYC, Intel Xeon).", "melt and quench of the insulator on the channel with PET-MAD, 10 runs (276 atoms): 1,202 to 2,524 s each on 16 vCPUs (AMD EPYC).", "r²SCAN relaxation of the stack in our DFT code, 10 runs (366 atoms): 435 to 1,155 s each on 16 vCPUs (Intel Xeon)."]}